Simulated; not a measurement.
{"formula": "Mn3Au7", "space_group": "C2/m", "property": "plasma frequency and Fermi velocity", "method": {"name": "r²SCAN", "program": "The DFT code and BoltzTraP2 26.3.1", "known_error": "In our tests on 28 metals, its plasma frequencies missed the measured ones by 13% in the median and were mostly too high, most of all in the magnets Fe and FeSn, at 1.7 and 2.6 times the measured."}, "notes": ["BoltzTraP2 interpolated the bands from 11904 irreducible k-points. The sums over the Fermi surface are at 300 K, without spin–orbit coupling. The plasma frequency is Drude's, unscreened. All electrons are taken to have one mean free path λ, which isn't calculated. Correlations that make electrons heavier are left out.", "These are the figures of the magnetic order that is given, and can change much with that order.", "The remaining notes are on the crystal's structure and ground state.", "r²SCAN can give a metal moments that are too large, or that the real one lacks, and can choose the wrong order."], "values": {"plasma_frequency_eV": 4.47, "rms_fermi_velocity_1e5_m_per_s": 5.87, "resistivity_times_mean_free_path_1e-16_ohm_m2": 15.5, "lowest_plasma_frequency_eV": 3.82, "highest_plasma_frequency_eV": 4.76, "resistivity_times_mean_free_path_along_best_axis_1e-16_ohm_m2": 13.8, "resistivity_times_mean_free_path_along_worst_axis_1e-16_ohm_m2": 20.1}, "structure": {"cell": {"a": 14.741, "b": 4.106, "c": 5.753, "beta": 103.84}, "sites": [["Mn", "2a", 0, 0, 0], ["Mn", "4i", 0.1992, 0, 0.6118], ["Au", "2c", 0, 0, 0.5], ["Au", "4i", 0.2019, 0, 0.1184], ["Au", "4i", 0.3955, 0, 0.6898], ["Au", "4i", 0.4019, 0, 0.1939]], "relaxed_in": "r²SCAN", "starting_structure": "a calculated one from the Alexandria database"}, "ground_state": {"method": "r²SCAN", "program": "dft", "energy_above_hull_meV_per_atom": 44, "magnetic_order": "antiferromagnetic"}, "notes_on_the_results": {"notes": ["The plasma frequency is 4.76 eV at 17° from c, 4.75 along b and 3.82 at 17° from the normal to the bc plane, with a root mean square of 4.47. On their own k-mesh, these sums have 0.37 states per eV and atom at the Fermi level.", "The resistivity times λ is 13.8 × 10⁻¹⁶ Ω m² at 14° from c, 14.0 along b and 20.1 at 14° from the normal to the bc plane, with a harmonic mean of 15.5."]}, "run_times": {"this_property": ["r²SCAN single point with band energies, 77 runs (20 atoms, 288 k-points, spin-polarised): from 69 s (bands at 245 k-points) to 6.0 min (bands at 277 k-points) on 16 vCPUs, summing to 4.4 h.", "BoltzTraP2, band interpolation and Boltzmann transport, 4 runs (20 atoms): from 5 s (16 bands, 64 irreducible k-points) to 15 s (18 bands, 1,472 irreducible k-points) on 4 vCPUs, summing to 36 s.", "BoltzTraP2, band interpolation and Boltzmann transport, 2 runs (20 atoms, 18 bands): 39 s (3,946 irreducible k-points) and 7.4 min (11,904 irreducible k-points) on 32 vCPUs.", "Together these used 75 vCPU-hours."]}}